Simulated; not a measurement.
{"formula": "CuPO4", "space_group": "I-4", "property": "effective masses", "method": {"name": "r²SCAN without spin–orbit coupling or phonons, as the bare bands' conductivity masses, averaged over each edge's carriers at 300 K", "program": "The DFT code and BoltzTraP2 26.3.1"}, "notes": ["A carrier's mass is the harmonic mean over directions.", "The distance to the next band is the least at one k-point, among the states within 0.1 eV of the edge.", "Coordinates of k are in the reciprocal axes of the conventional cell.", "The remaining notes are on the crystal's structure and ground state.", "In our tests on oxides and fluorides of Cu or Ag that is beyond divalent, the gap in r²SCAN was typically 45 to 65% narrower than HSE06's, which may itself be too wide."], "caution": "Some of these results are doubtful; see the notes after them.", "values": {"electron_mass_mₑ": 5.8, "electron_masses_by_direction_mₑ": {"in the ab plane": 6.0, "along c": 5.3}, "electron_density_of_states_mass_mₑ": 6.1, "effective_density_of_conduction_states_at_300_K_per_cm3": 3.8e+20, "conduction_bottom_at": "Γ", "distance_to_the_next_conduction_band_eV": "over 5", "hole_mass_mₑ": 2.3, "hole_masses_by_direction_mₑ": {"in the ab plane": 1.8, "along c": 5.7}, "hole_density_of_states_mass_mₑ": 4.4, "effective_density_of_valence_states_at_300_K_per_cm3": 2.3e+20, "valence_top_at": "zone-boundary point k = (1, 0, 0)", "distance_to_the_next_valence_band_eV": 0.0}, "structure": {"cell": {"a": 5.513, "c": 4.678}, "sites": [["Cu", "2a", 0, 0, 0], ["P", "2c", 0, 0.5, 0.25], ["O", "8g", 0.1219, 0.3052, 0.0619]], "relaxed_in": "r²SCAN", "starting_structure": "a calculated one from the Materials Project"}, "ground_state": {"method": "r²SCAN", "program": "dft", "energy_above_hull_meV_per_atom": 137, "magnetic_order": "none"}, "notes_on_the_results": {"notes": ["Electrons, whose edge lies at Γ: 6.05 mₑ in the ab plane and 5.34 along c, with a harmonic mean of 5.79. Their density-of-states mass, with all bands and valleys, is 6.15 mₑ. At the edge's own wavevector, the next band lies 5.39 eV higher. Among the states within 0.1 eV of the edge, that vertical distance is no smaller.", "Two bands meet at the valence top, to within 5 meV.", "The gap of these bands, 0.51 eV, is well under HSE06's with spin–orbit coupling, 1.77, but HSE06 can overstate the gaps of such compounds, so either may be the nearer.", "The remaining notes are on the crystal's structure and ground state.", "Another structure of this formula, one built by analogy with a form of AuPO₄, in space group C2/c, lies 64 meV per atom below the crystal."], "on_the_method": {"known_error": "We have no test on bands as narrow as its electrons', whose masses depend strongly on the functional, and whose real carriers often hop as small polarons."}}, "run_times": {"this_property": ["r²SCAN single point with band energies, 5 runs (6 atoms, 7×7×7 k-mesh): from 10 s (bands at 105 k-points) to 16 s (bands at 320 k-points) on 4 vCPUs (AMD EPYC), summing to 63 s.", "BoltzTraP2, band interpolation and Boltzmann transport (6 atoms, 3 bands, 592 irreducible k-points): 10 s on 4 vCPUs (AMD EPYC).", "Together these used 4.9 vCPU-minutes."]}}